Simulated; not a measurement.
{"formula": "Hf6MnRu5", "space_group": "Immm", "property": "relaxed structure and formation energy", "method": {"name": "r²SCAN", "program": "dft", "known_error": "On alloys and other crystals with few anions or none in our tests, it missed measured formation enthalpies by 0.05 eV per atom and volumes by 1.5% on average. Its competing phases and elements may have used any of our builds. Put on one zero, their energies agreed within 0.13 meV per atom in nine of ten, but about one magnetic run in fifty ended in another state."}, "notes": ["A learned potential took the relaxation's first steps, and DFT finished it. No distortion of lower symmetry was looked for, except any that an order of spins or orbitals brings, so the crystal may be unstable against one.", "The values with spin–orbit coupling rest on a further run, with no atom moved. All the others leave it out.", "The hull is built from a list of measured and predicted phases of these elements, in the same method. Most of those were relaxed by a learned potential and then loosely by DFT, which in a few left the potential's cell as it was.", "In our tests the cohesive energies of 22 transition metals missed by 0.4 eV per atom on average, and a compound carries its elements' errors in proportion.", "The states at the Fermi level are averaged over about 0.1 eV.", "A label such as Hf1 counts that element's sites, in the structure's order.", "The formation energy is relative to hcp Hf, antiferromagnetic δ-Mn (lower in r²SCAN than its usual form) and hcp Ru.", "Our list of phases has no other structure of this formula, so none was compared."], "structure": {"cell": {"a": 4.549, "b": 6.434, "c": 13.64}, "sites": [["Hf", "4g", 0, 0.2456, 0], ["Hf", "8l", 0, 0.2523, 0.3353], ["Mn", "2b", 0, 0.5, 0.5], ["Ru", "2c", 0.5, 0.5, 0], ["Ru", "4i", 0, 0, 0.167], ["Ru", "4j", 0.5, 0, 0.3332]], "relaxed_in": "r²SCAN", "before_relaxation": {"source": "a calculated one from the Alexandria database", "space_group": "Immm", "cell": {"a": 4.572, "b": 6.459, "c": 13.7}, "sites": [["Hf", "4g", 0, 0.2455, 0], ["Hf", "8l", 0, 0.2523, 0.3354], ["Mn", "2b", 0, 0.5, 0.5], ["Ru", "2c", 0.5, 0.5, 0], ["Ru", "4i", 0, 0, 0.1671], ["Ru", "4j", 0.5, 0, 0.3333]]}}, "values": {"formation_energy_eV_per_atom": -0.725, "energy_above_hull_meV_per_atom": 19, "cohesive_energy_eV_per_atom": 6.8, "band_gap_eV": 0.0, "states_at_fermi_level_per_eV_per_atom": 0.2, "unenhanced_sommerfeld_coefficient_mJ_per_K2_per_mol_of_atoms": 0.48, "density_g_per_cm3": 13.57, "volume_Å3_per_atom": 16.63, "magnetic_order": "none", "formation_energy_with_spin_orbit_eV_per_atom": -0.735, "band_gap_with_spin_orbit_eV": 0.0, "states_at_fermi_level_with_spin_orbit_per_eV_per_atom": 0.2, "dimensions_of_bonding": 3, "is_polar": false, "nearest_neighbours_Å": {"Hf–Mn": 2.75, "Hf–Ru": 2.77}, "neighbours": {"Hf1": "2 Mn at 2.77 Å, 6 Ru (2 at 2.77 and 4 at 2.80 Å) and 6 Hf (1 at 3.16, 4 at 3.20 and 1 at 3.27 Å)", "Hf2": "1 Mn at 2.75 Å, 7 Ru at 2.77 to 2.81 Å and 6 Hf (1 at 3.19, 2 at 3.20 and 3 at 3.25 Å)", "Mn": "8 Hf (4 at 2.75 and 4 at 2.77 Å) and 6 Ru at 3.22 Å", "Ru1": "8 Hf (4 at 2.77 and 4 at 2.80 Å), 4 Ru at 3.22 Å and 2 Mn at 3.22 Å", "Ru2": "8 Hf (2 at 2.77, 4 at 2.78 and 2 at 2.81 Å), 4 Ru (2 at 3.21 and 2 at 3.22 Å) and 2 Mn at 3.22 Å", "Ru3": "8 Hf (4 at 2.79 and 4 at 2.80 Å) and 6 Ru (2 at 3.21 and 4 at 3.22 Å)"}, "lowest_mixture_of_other_formulas": [{"formula": "HfRu", "space_group": "Pm-3m", "share_of_atoms": 0.833, "formation_energy_eV_per_atom": -0.864, "structure_is_from": "the Materials Project"}, {"formula": "HfMn2", "space_group": "P6_3/mmc", "share_of_atoms": 0.125, "formation_energy_eV_per_atom": -0.192, "structure_is_from": "the Materials Project"}, {"formula": "Hf", "share_of_atoms": 0.042}], "energy_above_that_mixture_meV_per_atom": 19}, "notes_on_the_results": {"notes": ["The relaxed crystal is itself among the listed phases, one from Alexandria.", "No lower state came from starting with parallel or opposed spins."]}, "run_times": {"relaxation_and_ground_state": ["The learned potential PET-OMat, first guess at the structure, which DFT may not use (12 atoms): 6 s on 4 vCPUs (AMD EPYC).", "r²SCAN single point, 14 runs: from 21 s (12 atoms, 240 k-points, light settings) to 13 min (24 atoms, 144 k-points, spin-polarised, light settings) on 4 vCPUs, summing to 34 min.", "r²SCAN single point (24 atoms, 96 k-points, spin-polarised, light settings): 7 s on one H100 GPU.", "r²SCAN single point (24 atoms, 120 k-points, spin-polarised, light settings): 80 s on 16 vCPUs (AMD EPYC).", "r²SCAN relaxation, 4 runs (12 atoms): from 35 s (192 k-points, 5 steps) to 7.0 min (200 k-points, spin-polarised, 8 steps) on 4 vCPUs, summing to 14 min.", "r²SCAN relaxation, 2 runs (24 atoms, 100 k-points, spin-polarised): 1.9 min (7 steps) and 2.5 min (8 steps) on 16 vCPUs (AMD EPYC).", "r²SCAN single point with band energies (12 atoms, 240 k-points, bands at 194 k-points): 66 s on 4 vCPUs (AMD EPYC).", "r²SCAN single point with density of states (12 atoms, 135 k-points, 1,080-point k-mesh for the density of states): 52 s on 4 vCPUs (Intel Xeon 6975P-C).", "r²SCAN+SOC single point with density of states (12 atoms, 135 k-points, 1,080-point k-mesh for the density of states): 81 s on 16 vCPUs (AMD EPYC).", "Together these used 5.2 vCPU-hours and 7 s of an H100."]}}